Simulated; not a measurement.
{"formula": "MoPt9In2", "space_group": "P4/mmm", "property": "magnetic moments under pressure", "method": {"name": "r²SCAN, from cells of slightly less and more volume with the shape and atoms relaxed, at 0 K", "program": "dft", "known_error": "In our tests of r²SCAN on three strongly magnetic metals, the net moment's fall with pressure was within 12% of the measured one in two of them, but three times too small in YFe₂, and in 29 crystals whose d ln m/d ln V was 1 or more, another meta-GGA found no magnetic order in half, and typically differed by a factor of two in the rest."}, "notes": ["The values leave out spin–orbit coupling.", "The remaining notes are on the crystal's structure and ground state.", "r²SCAN can give a metal moments that are too large, or that the real one lacks, and can choose the wrong order."], "caution": "The crystal's structure or ground state is in some doubt; see the notes after the results.", "structure": {"cell": {"a": 3.987, "c": 11.985}, "sites": [["Mo", "1a", 0, 0, 0], ["Pt", "1c", 0.5, 0.5, 0], ["Pt", "2e", 0, 0.5, 0.5], ["Pt", "2h", 0.5, 0.5, 0.3292], ["Pt", "4i", 0, 0.5, 0.1573], ["In", "2g", 0, 0, 0.3341]], "relaxed_in": "r²SCAN", "starting_structure": "a calculated one from the Alexandria database"}, "values": {"log_moment_slope_with_log_volume": 1.28, "hydrostatic_bulk_modulus_GPa": 234}, "ground_state": {"method": "r²SCAN", "program": "dft", "energy_above_hull_meV_per_atom": 0, "magnetic_order": "antiferromagnetic", "kind_of_order_is_decided_in_this_method": false}, "notes_on_the_results": {"notes": ["With 2% less and more volume (steps of 0.02 in ln V), and the shape and atoms relaxed, in the same magnetic order, the pressure changes by +4.93 and −4.42 GPa, which is a bulk modulus of 234 GPa. Each 1% of volume changes a by 0.32% and c by 0.36%.", "The integral of the spin density's size, which is 0.09 μB per atom, changes by −2.61% when squeezed and by +2.51% when stretched, so d ln m/d ln V is 1.28.", "The remaining notes are on the crystal's structure and ground state.", "The magnetic order is undecided, since the lowest states are too close to rank with confidence."]}, "run_times": {"this_property": ["r²SCAN relaxation in a fixed cell, 7 runs (24 atoms, 324 k-points, spin-polarised): from 54 s to 3.2 min (both of those: 3 steps) on 16 vCPUs, summing to 12 min."]}}